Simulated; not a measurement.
{"formula": "TiPd2Au", "space_group": "Pmmn", "property": "electric field gradients and quadrupole couplings", "method": {"name": "r²SCAN", "program": "our DFT code", "known_error": "These runs use's own PAW data, which differ from the ground state's."}, "notes": ["The gradients are for atoms at rest. Vzz is the tensor's principal value of largest size. A coupling is the size of eQVzz/h, for the isotope's tabulated quadrupole moment Q (Stone, IAEA, INDC(NDS)-0833, 2021).", "Spin–orbit coupling is left out, which can move the gradients at and beside Au. In our tests it moved some heavy elements' by next to nothing, and Bi's in Bi₂Se₃ by over half."], "caution": "Some of these results are doubtful; see the notes after them.", "values": {"sites": {"Ti": {"Vzz_1e21_V_per_m2": 2.18, "asymmetry": 0.19, "isotope": "49Ti", "quadrupole_coupling_size_MHz": 13.0, "highest_NQR_line_MHz": 2.78}, "Pd": {"Vzz_1e21_V_per_m2": -1.01, "asymmetry": 0.01, "isotope": "105Pd", "quadrupole_coupling_size_MHz": 16.2, "highest_NQR_line_MHz": 4.85}, "Au": {"Vzz_1e21_V_per_m2": 19.6, "asymmetry": 0.47, "Vzz_axis": "along b (towards a neighbouring Ti)", "isotope": "197Au", "quadrupole_coupling_size_MHz": 259, "highest_NQR_line_MHz": 134}}}, "structure": {"origin_choice": 2, "cell": {"a": 4.594, "b": 5.565, "c": 4.838}, "sites": [["Ti", "2a", 0.25, 0.25, 0.1654], ["Pd", "4e", 0.25, 0.0003, 0.6682], ["Au", "2b", 0.25, 0.75, 0.1644]], "relaxed_in": "r²SCAN", "starting_structure": "a calculated one from the Alexandria database"}, "ground_state": {"method": "r²SCAN", "program": "our DFT code", "energy_above_hull_meV_per_atom": 5, "magnetic_order": "none"}, "notes_on_the_results": {"notes": ["By Löwdin's projections in our DFT code, Au's d orbitals hold 9.61 electrons, and dxy + dx²−y² − (dxz + dyz)/2 − dz² is +0.03, with z along the axis of Vzz. These counts move charge from anions to cations, so they compare only between sites with like neighbours, and to about 0.03 electron. A positive imbalance makes Vzz more positive, but uneven p orbitals, which aren't counted, often outweigh it.", "The gradient at Pd is what is left of large parts that cancel. In our repeats of gradients over 0.3 × 10²¹ V/m² that passed our other checks, our DFT code's and VASP's sizes differed by over a quarter at 3 of 36 sites of Pd.", "The gradient at Au is less sure than the known error says. Those of linear gold(I) were 11 to 38% too small, and those of square-planar gold(III) up to 1.9 mm/s off, most of all where the measured one is near zero.", "At Ti and Pd, a coarser mesh of k-points may change the gradient by up to a quarter, or by 0.04 × 10²¹ V/m² where it is small."]}, "run_times": {"this_property": ["Our DFT code, r²SCAN single point with electric field gradients (8 atoms, 3,120 k-points): 6.5 min on 4 vCPUs (Intel Xeon).", "Our DFT code, r²SCAN single point with electric field gradients on a coarser k-mesh as a check (8 atoms, 1,440 k-points): 28 s on 4 vCPUs (Intel Xeon).", "Our DFT code, r²SCAN single point (8 atoms, 756 k-points): 34 s on 4 vCPUs (AMD EPYC).", "Together these used 30 vCPU-minutes."]}}